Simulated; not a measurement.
{"formula": "BaHf(AsO4)2", "space_group": "P-3", "property": "Bader charges", "method": {"name": "r²SCAN, with Bader's analysis of the density", "program": "our DFT code", "known_error": "In our tests on over 100 crystals, our DFT code's and VASP's mean charges of an element differed by 0.01 e in the median, and by about 0.3 e at most, in perchlorates, where our DFT code's match a calculation with all the electrons."}, "notes": ["A Bader charge is not an oxidation state: in a salt it's usually smaller, and in an alloy it also counts how the atoms share the space.", "Our own script averages the atoms' charges, and gives any maximum of the density on a bond between two like atoms of a non-metal or metalloid to those atoms.", "The values leave out spin–orbit coupling.", "The remaining notes are on the crystal's structure and ground state.", "The gap in r²SCAN is typically 20 to 30% too narrow, by our tests."], "caution": "The crystal's structure or ground state is in some doubt; see the notes after the results.", "structure": {"cell": {"a": 5.273, "c": 7.719}, "sites": [["Ba", "1a", 0, 0, 0], ["Hf", "1b", 0, 0, 0.5], ["As", "2d", "1/3", "2/3", 0.2596], ["O", "2d", "1/3", "2/3", 0.0452], ["O", "6g", 0.0741, 0.3352, 0.3333]], "relaxed_in": "r²SCAN", "starting_structure": "a calculated one from the Alexandria database"}, "values": {"mean_charges_e": {"Ba": 1.7, "Hf": 2.82, "As": 2.86, "O": -1.28}, "mean_basin_volumes_Å3": {"Ba": 25.2, "Hf": 9.9, "As": 7.8, "O": 16.8}}, "ground_state": {"method": "r²SCAN", "program": "our DFT code", "energy_above_hull_meV_per_atom": 14, "magnetic_order": "none"}, "notes_on_the_results": {"notes": ["The remaining notes are on the crystal's structure and ground state.", "The crystal lies 14 meV per atom above another structure of this formula, one from OQMD in space group C2/m."]}, "run_times": {"this_property": ["Our DFT code, r²SCAN single point with Bader charges (12 atoms, 192 k-points): 17 s on 4 vCPUs (AMD EPYC)."]}}